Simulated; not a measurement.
{"formula": "NaNpF6", "space_group": "Fm-3m", "property": "magnetic ground state among collinear orders", "method": {"name": "r²SCAN+U (U = 1 eV on Np)", "program": "dft", "known_error": "Our tests don't give its error for the magnetic order of a compound of Np or Pu, and it can choose the wrong order, or give one to a crystal that really has none."}, "notes": ["The moments are spins alone, and a site's is that within a sphere whose radius is about 0.4 of its atom's shortest bond.", "The values with spin–orbit coupling rest on a further run, with no atom moved and the spins started along c. All the others leave it out. A small change in an actinide's spin doesn't show that the coupling matters little.", "The moments on neptunium are the spins alone, without the orbital moment, which opposes the spin and is usually as large or larger. The real moments on neptunium, and their order, may be quite different, or they may vanish.", "With spin–orbit coupling a gap in r²SCAN+U is usually too narrow, so it needn't be nearer the real one than the gap without."], "caution": "Some of these results are doubtful; see the notes after them.", "structure": {"cell": {"a": 8.689}, "sites": [["Na", "4a", 0, 0, 0], ["Np", "4b", 0.5, 0.5, 0.5], ["F", "24e", 0.2619, 0, 0]], "relaxed_in": "r²SCAN+U (U = 1 eV on Np)", "starting_structure": "a calculated one, made by putting other elements into a structure from the Materials Project or the Crystallography Open Database and relaxing it with the learned potential PET-OMat"}, "values": {"magnetic_order": "ferromagnetic", "kind_of_order_is_decided_in_this_method": false, "net_moment_μB_per_formula_unit": 2.0, "magnetisation_T": 0.14, "site_moments_μB": {"Np": 1.78}, "with_spin_orbit": {"sizes_of_spin_moments_μB": {"Np": 1.66}, "net_spin_moment_μB_per_formula_unit": 1.88}, "without_it_on_the_same_k_points": {"sizes_of_spin_moments_μB": {"Np": 1.78}, "net_spin_moment_μB_per_formula_unit": 2.0}, "list_of_orders": [{"order": "parallel spins", "energy_meV_per_magnetic_atom": 0}, {"order": "spins opposed in 2/3 of the Np–Np pairs at 6.09 Å and 2/3 at 6.20 Å", "energy_meV_per_magnetic_atom": 0.0}, {"order": "spins opposed in none of the Np–Np pairs at 6.09 Å and all at 6.20 Å", "energy_meV_per_magnetic_atom": 0.0}, {"order": "spins opposed in 2/3 of the Np–Np pairs at 6.09 Å and 1/3 at 6.20 Å", "energy_meV_per_magnetic_atom": 0.1}]}, "ground_state": {"method": "r²SCAN+U", "program": "dft", "energy_above_hull_meV_per_atom": 0}, "notes_on_the_results": {"notes": ["By their coarse meshes of k-points, the list's energies can be several meV off.", "The lowest orders that were compared lie within 1 meV per magnetic atom of each other, so in this method the crystal would order only below about 10 K, if at all, unless other pairs of spins couple more strongly.", "The magnetic order is undecided, since the lowest states are too close to rank with confidence. One of them has opposed spins and no net moment, and the values are for another.", "This is the lowest state found from five collinear starts. The list's distances and energies, per Np, are from rougher runs with fewer k-points, on the structure relaxed from parallel spins. With the full k-points, and relaxed only where that promised a gain, the best other state lies within 0.1 meV per Np of it. The list leaves out the state without moments, which lies at +733.", "An order of the f orbitals strains the crystal by up to 1.8% and shifts atoms by up to 0.01 Å, which is averaged out in the structure that is given.", "The electrons with a U may settle in several states, and this is the lowest that a search found in this cell. The orbitals with a U have less symmetry than the starting structure, and the atoms were free to follow. An order of f orbitals can distort a crystal far more here than it really does. A run that starts from free atoms' orbitals, with high parallel spins, ends instead in a metal. That lies 95 meV per atom above the lowest state that a search of the orbitals finds, with both on a starting guess that a learned potential had relaxed and DFT hadn't."]}}